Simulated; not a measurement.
{"formula": "Pd6AgAu", "space_group": "C2/m", "property": "Bader charges", "method": {"name": "r²SCAN, with Bader's analysis of the density", "program": "our DFT code", "known_error": "In our tests on over 100 crystals, our DFT code's and VASP's mean charges of an element differed by 0.01 e in the median, and by about 0.3 e at most, in perchlorates, where our DFT code's match a calculation with all the electrons."}, "notes": ["A Bader charge is not an oxidation state: in a salt it's usually smaller, and in an alloy it also counts how the atoms share the space.", "Our own script averages the atoms' charges, and gives any maximum of the density on a bond between two like atoms of a non-metal or metalloid to those atoms.", "Electrons between the atoms, as in an electride, count as an atom's unless the density has a maximum there.", "The values leave out spin–orbit coupling."], "caution": "The crystal's structure or ground state is in some doubt; see the notes after the results.", "values": {"mean_charges_e": {"Pd": 0.0, "Ag": 0.15, "Au": -0.16}, "mean_basin_volumes_Å3": {"Pd": 15.3, "Ag": 14.9, "Au": 17.2}}, "structure": {"cell": {"a": 8.871, "b": 3.957, "c": 7.899, "beta": 116.45}, "sites": [["Pd", "4i", 0.2499, 0, 0.3743], ["Pd", "4i", 0.2503, 0, 0.8758], ["Pd", "4i", 0.4997, 0, 0.2492], ["Ag", "2a", 0, 0, 0], ["Au", "2c", 0, 0, 0.5]], "relaxed_in": "r²SCAN", "starting_structure": "a calculated one from the Alexandria database"}, "ground_state": {"method": "r²SCAN", "program": "our DFT code", "energy_above_hull_meV_per_atom": 11, "magnetic_order": "ferromagnetic", "kind_of_order_is_decided_in_this_method": false}, "notes_on_the_results": {"notes": ["The remaining notes are on the crystal's structure and ground state.", "The magnetic order is undecided, since the lowest states are too close to rank with confidence. DFT often gives a metal weak moments that the real one lacks, so this one's may not be real."]}, "run_times": {"this_property": ["Our DFT code, r²SCAN single point with Bader charges (8 atoms, 800 k-points, spin-polarised): 2.6 min on 16 vCPUs (Intel Xeon)."]}}